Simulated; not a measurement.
{"material": "amorphous Si₁O₀.₄₄N₁.₀₄ on Si₃Ge", "family": "amorphous insulators on silicon, germanium and other cubic channels", "design": {"channel": "Si3Ge", "host": "Si", "guest": null, "share": 0.1, "nitrogen": 0.7}, "what": "one periodic stack of amorphous Si₁O₀.₄₄N₁.₀₄ and Si₃Ge(001), with two interfaces", "formula": "Ge24N70O31Si124", "method": "A stack is periodic, with two abrupt interfaces on Si₃Ge(001), and has no native oxide, interlayer, hydrogen or fixed charge. The insulator has just enough extra anions to take the electrons of the faces' cut bonds. The channel is an unstrained, ordered cell of eight atoms, and not a random alloy. The insulator was melted and quenched between the faces by the learned potential PET-MAD, with every mass set to 25 u, under restraints that keep the channel whole, its back bonds free of anions, the anions apart and the film unpolarised. Then r²SCAN relaxed it for up to about eight steps at one k-point, with the channel's inner planes held, and lined up the two sides by the potentials at their atoms. The insulator's edges are medians over 5 cells of the glass alone, which PET-MAD quenched and r²SCAN relaxed. They are from PBE0 with 1/ε∞ of exact exchange, in one snapshot of PET-MAD's zero-point and 300 K vibrations. The channel's edges are HSE06's at r²SCAN's lattice, with the valence edge raised as spin–orbit coupling raises r²SCAN's. The code is our DFT code, but for the channel's lattice and spin–orbit shift and the glass's ε∞, which are VASP's.", "check_against_measurements": {"summary": "This method failed its check, against internal photoemission from one group on 12 channels and photoemission from seven groups on silicon. Between channels, a change in the insulator's conduction edge over the channel's valence edge was 0.68 eV off (root mean square), where 0.5 was allowed and predicting no change gives 0.70. A change of insulator was 0.69 eV off for electrons, against 0.64, and 0.87 for holes, against 0.92. Without silica, both were about twice as far off as predicting no change. Against internal photoemission, the conduction edges of insulators other than silica lay 0.5 eV too low on silicon, on average, and 0.5 eV too high on germanium. Barriers for holes were 0.7 eV too high on average, and Al₂O₃'s and HfO₂'s on silicon 0.9 to 2.3 eV too high. Nine of the alloy channels weren't compared, SiGe among them. The channel's gap, which the barrier for electrons subtracts, is unchecked, as are the density, the permittivity and the bonds.", "properties": {}}, "caveats": ["The potential feels no long-range field, and it sets where the ions near the interface end up, and so the interface's dipole. Melting eight pairs again in r²SCAN moved their mean barriers by up to 0.7 eV, and the standard errors leave that out.", "A stack has a gap if r²SCAN gives it over 0.3 eV at its one k-point. The others are averaged in, and the mean is unsound if they are the majority.", "By our own rule, a cell is partly crystallised if its cations' strongest Bragg peak is over half a perfect crystal's. Glassy ones have 0.15 to 0.4 of it, and some lie between.", "The hybrid's gaps of these glasses can miss those of real films by about 2 eV either way. Silica's is 9.9 eV against a measured 8.9 (Afanas'ev and Stesmans, 2000)."], "against_photoemission": "This very pair wasn't compared. In the check's Si₀.₅₇Hf₀.₄₃O₁.₂₆N₀.₄₉ on Si, the insulator's conduction edge over the channel's valence edge is 0.38 eV above one group's measured value, and the barrier for holes is 0.60 eV above one group's measured value. Nitrogen moves the valence edge, and this design may miss by another amount.", "this_stack": {"electron_barrier_ev": 1.822, "hole_barrier_ev": 3.052, "r2scan_gap_at_one_k_point_ev": 0.402}, "mean_of_all_stacks": {"electron_barrier_ev": null, "hole_barrier_ev": null, "percent_with_a_gap": 30.0}, "partly_crystallised": false, "strongest_bragg_peak_of_the_cations": 0.249, "mean_atom_of_the_channel_faces": {"bonds_to_insulator_anions": 2.125, "bonds_to_insulator_cations": 0.25, "bonds_along_the_face": 0.0, "share_with_under_four_bonds": 0.0}, "largest_force_left_ev_angstrom": 0.129, "quench_ps": 13.8, "structure_from_learned_potential": {"lattice_angstrom": [[10.99, 0.0, 0.0], [0.0, 10.99, 0.0], [0.0, 0.0, 32.0]], "sites_fractional": [["Si", 0.0109, 0.0065, 0.435], ["Si", 0.2581, 0.1886, 0.4376], ["Si", 0.0447, 0.5115, 0.43], ["Si", 0.244, 0.7272, 0.4276], ["Si", 0.5306, 0.0101, 0.424], ["Si", 0.7213, 0.2329, 0.4296], ["Si", 0.4919, 0.5062, 0.4417], ["Si", 0.7963, 0.7605, 0.4216], ["Ge", 0.1497, 0.3551, 0.3928], ["Si", 0.3848, 0.1143, 0.3838], ["Ge", 0.1262, 0.8748, 0.39], ["Si", 0.3908, 0.6268, 0.3876], ["Ge", 0.6075, 0.3753, 0.3906], ["Si", 0.8852, 0.1345, 0.3909], ["Ge", 0.6373, 0.8624, 0.384], ["Si", 0.9003, 0.6127, 0.3845], ["Si", 0.0067, 0.2546, 0.3459], ["Ge", 0.2504, 0.9962, 0.3433], ["Si", 0.0045, 0.7524, 0.3429], ["Ge", 0.2582, 0.4971, 0.346], ["Si", 0.4965, 0.2512, 0.3429], ["Ge", 0.7591, 0.0072, 0.3445], ["Si", 0.5027, 0.7503, 0.3425], ["Ge", 0.7489, 0.4981, 0.3462], ["Si", 0.1236, 0.1264, 0.3005], ["Si", 0.3764, 0.3736, 0.3005], ["Si", 0.1236, 0.6264, 0.3005], ["Si", 0.3764, 0.8736, 0.3005], ["Si", 0.6236, 0.1264, 0.3005], ["Si", 0.8764, 0.3736, 0.3005], ["Si", 0.6236, 0.6264, 0.3005], ["Si", 0.8764, 0.8736, 0.3005], ["Si", 0.9986, 0.0014, 0.2585], ["Si", 0.2514, 0.2486, 0.2585], ["Si", 0.9986, 0.5014, 0.2585], ["Si", 0.2514, 0.7486, 0.2585], ["Si", 0.4986, 0.0014, 0.2585], ["Si", 0.7514, 0.2486, 0.2585], ["Si", 0.4986, 0.5014, 0.2585], ["Si", 0.7514, 0.7486, 0.2585], ["Ge", 0.1236, 0.3736, 0.2156], ["Si", 0.3764, 0.1264, 0.2156], ["Ge", 0.1236, 0.8736, 0.2156], ["Si", 0.3764, 0.6264, 0.2156], ["Ge", 0.6236, 0.3736, 0.2156], ["Si", 0.8764, 0.1264, 0.2156], ["Ge", 0.6236, 0.8736, 0.2156], ["Si", 0.8764, 0.6264, 0.2156], ["Si", 0.9986, 0.2486, 0.1717], ["Ge", 0.2514, 0.0014, 0.1717], ["Si", 0.9986, 0.7486, 0.1717], ["Ge", 0.2514, 0.5014, 0.1717], ["Si", 0.4986, 0.2486, 0.1717], ["Ge", 0.7514, 0.0014, 0.1717], ["Si", 0.4986, 0.7486, 0.1717], ["Ge", 0.7514, 0.5014, 0.1717], ["Si", 0.1236, 0.1264, 0.1288], ["Si", 0.3764, 0.3736, 0.1288], ["Si", 0.1236, 0.6264, 0.1288], ["Si", 0.3764, 0.8736, 0.1288], ["Si", 0.6236, 0.1264, 0.1288], ["Si", 0.8764, 0.3736, 0.1288], ["Si", 0.6236, 0.6264, 0.1288], ["Si", 0.8764, 0.8736, 0.1288], ["Si", 0.992, 0.0105, 0.088], ["Si", 0.2504, 0.251, 0.0874], ["Si", 0.9873, 0.5052, 0.0846], ["Si", 0.2513, 0.7519, 0.0888], ["Si", 0.4968, 0.0031, 0.0844], ["Si", 0.7456, 0.2551, 0.0835], ["Si", 0.4933, 0.5055, 0.0848], ["Si", 0.7432, 0.7525, 0.0847], ["Ge", 0.1207, 0.3745, 0.0452], ["Si", 0.3621, 0.1208, 0.0425], ["Ge", 0.1178, 0.8754, 0.0513], ["Si", 0.3802, 0.6488, 0.0422], ["Ge", 0.6091, 0.3773, 0.0387], ["Si", 0.8804, 0.1373, 0.0408], ["Ge", 0.6299, 0.8908, 0.0367], ["Si", 0.8625, 0.6379, 0.0388], ["Si", 0.0283, 0.2286, 0.9977], ["Ge", 0.218, 0.9988, 0.9984], ["Si", 0.0072, 0.7625, 0.0026], ["Ge", 0.2079, 0.5567, 0.0077], ["Si", 0.4821, 0.2367, 0.999], ["Ge", 0.8124, 0.9702, 0.9978], ["Si", 0.4655, 0.7432, 0.9805], ["Ge", 0.6877, 0.5498, 0.9944], ["N", 0.5495, 0.1, 0.5417], ["N", 0.3265, 0.9613, 0.5308], ["O", 0.7329, 0.9972, 0.9499], ["N", 0.9675, 0.4546, 0.4677], ["O", 0.824, 0.4337, 0.7422], ["Si", 0.4724, 0.7388, 0.8317], ["Si", 0.8359, 0.9001, 0.4794], ["N", 0.0028, 0.3423, 0.9617], ["Si", 0.0365, 0.7414, 0.5761], ["N", 0.6833, 0.1993, 0.6028], ["O", 0.7165, 0.9698, 0.4982], ["O", 0.1129, 0.8607, 0.5622], ["O", 0.816, 0.6393, 0.888], ["Si", 0.5163, 0.3847, 0.868], ["Si", 0.9644, 0.4142, 0.62], ["Si", 0.6262, 0.8616, 0.7531], ["O", 0.6232, 0.1216, 0.4371], ["Si", 0.5973, 0.7847, 0.5693], ["N", 0.6976, 0.9037, 0.5822], ["Si", 0.0306, 0.1486, 0.7254], ["N", 0.8587, 0.2975, 0.8187], ["N", 0.5319, 0.7786, 0.5205], ["Si", 0.3327, 0.387, 0.9298], ["N", 0.4902, 0.2851, 0.6182], ["Si", 0.5861, 0.0025, 0.9514], ["N", 0.1242, 0.7169, 0.8889], ["Si", 0.8032, 0.8907, 0.6227], ["N", 0.5308, 0.8846, 0.9832], ["N", 0.7078, 0.3297, 0.6816], ["O", 0.3946, 0.3139, 0.9672], ["O", 0.4946, 0.1009, 0.8237], ["Si", 0.6175, 0.6038, 0.7708], ["Si", 0.5641, 0.2361, 0.5707], ["N", 0.3024, 0.3159, 0.555], ["N", 0.3606, 0.2035, 0.4829], ["O", 0.474, 0.8091, 0.5995], ["N", 0.1285, 0.3797, 0.8226], ["N", 0.2773, 0.9897, 0.6156], ["Si", 0.9027, 0.9364, 0.769], ["Si", 0.8645, 0.2894, 0.673], ["N", 0.7092, 0.2011, 0.7601], ["Si", 0.8879, 0.4138, 0.9346], ["O", 0.7022, 0.6193, 0.8116], ["O", 0.2295, 0.479, 0.954], ["O", 0.9318, 0.7869, 0.6121], ["O", 0.9473, 0.6705, 0.5433], ["Si", 0.4199, 0.9284, 0.623], ["N", 0.943, 0.8811, 0.9733], ["Si", 0.1803, 0.2645, 0.8561], ["Si", 0.0092, 0.2791, 0.8101], ["Si", 0.7654, 0.3159, 0.8619], ["N", 0.4302, 0.475, 0.9011], ["O", 0.8564, 0.0253, 0.6301], ["Si", 0.5048, 0.018, 0.6827], ["Si", 0.6486, 0.6814, 0.5022], ["O", 0.8364, 0.3067, 0.9052], ["N", 0.319, 0.7356, 0.4771], ["N", 0.6986, 0.1759, 0.8526], ["O", 0.106, 0.913, 0.8351], ["Si", 0.4768, 0.6201, 0.9169], ["N", 0.517, 0.9137, 0.72], ["N", 0.3798, 0.1057, 0.6858], ["N", 0.9295, 0.7844, 0.756], ["O", 0.9735, 0.2495, 0.5105], ["N", 0.799, 0.4503, 0.5324], ["N", 0.971, 0.4047, 0.6751], ["Si", 0.3994, 0.8761, 0.7547], ["N", 0.4501, 0.3517, 0.8197], ["Si", 0.2032, 0.7512, 0.936], ["N", 0.9653, 0.9934, 0.4895], ["O", 0.01, 0.0169, 0.7478], ["N", 0.2346, 0.2387, 0.6237], ["Si", 0.2055, 0.9804, 0.5655], ["Si", 0.1633, 0.257, 0.5757], ["O", 0.2934, 0.1807, 0.8435], ["Si", 0.4403, 0.4537, 0.7805], ["N", 0.2933, 0.4813, 0.7597], ["N", 0.541, 0.3471, 0.5315], ["Si", 0.0443, 0.9745, 0.9447], ["O", 0.1237, 0.6448, 0.6005], ["N", 0.8794, 0.0231, 0.8147], ["N", 0.1884, 0.9071, 0.9459], ["N", 0.8908, 0.6258, 0.694], ["N", 0.1797, 0.7029, 0.7949], ["N", 0.0588, 0.2748, 0.7577], ["N", 0.5644, 0.6281, 0.9626], ["N", 0.7664, 0.7504, 0.4758], ["Si", 0.8282, 0.5816, 0.5593], ["N", 0.6927, 0.6619, 0.5559], ["Si", 0.3975, 0.2044, 0.8096], ["Si", 0.1899, 0.5209, 0.5825], ["Si", 0.3014, 0.6402, 0.7686], ["O", 0.1419, 0.0997, 0.4467], ["O", 0.5059, 0.2505, 0.8905], ["Si", 0.9753, 0.6292, 0.877], ["N", 0.873, 0.5473, 0.6105], ["N", 0.8805, 0.8912, 0.4287], ["N", 0.7584, 0.9542, 0.7423], ["N", 0.9036, 0.2696, 0.6205], ["N", 0.8369, 0.0966, 0.5524], ["N", 0.1638, 0.1265, 0.6989], ["Si", 0.183, 0.7829, 0.8424], ["Si", 0.5611, 0.125, 0.8689], ["N", 0.609, 0.5442, 0.4781], ["N", 0.7472, 0.3082, 0.4758], ["N", 0.3622, 0.713, 0.9384], ["N", 0.9625, 0.638, 0.827], ["Si", 0.8183, 0.7468, 0.7179], ["N", 0.0515, 0.5336, 0.7513], ["Si", 0.784, 0.1583, 0.8084], ["N", 0.6638, 0.4382, 0.8643], ["N", 0.9963, 0.5009, 0.9078], ["Si", 0.6991, 0.3536, 0.7373], ["O", 0.774, 0.4775, 0.955], ["O", 0.9842, 0.0004, 0.8992], ["Si", 0.2529, 0.1153, 0.6548], ["O", 0.3479, 0.7426, 0.7357], ["O", 0.5438, 0.0138, 0.9019], ["Si", 0.6963, 0.5977, 0.862], ["N", 0.6763, 0.717, 0.7394], ["O", 0.3373, 0.7843, 0.8474], ["Si", 0.696, 0.0247, 0.5443], ["Si", 0.2929, 0.0997, 0.7324], ["Si", 0.348, 0.3382, 0.608], ["O", 0.3492, 0.215, 0.7616], ["N", 0.5562, 0.6762, 0.8732], ["Si", 0.146, 0.4161, 0.7703], ["Si", 0.6645, 0.4138, 0.5053], ["Si", 0.0268, 0.6662, 0.7828], ["N", 0.2953, 0.9781, 0.7616], ["N", 0.5838, 0.4554, 0.7534], ["O", 0.2256, 0.5651, 0.5355], ["O", 0.3058, 0.4829, 0.613], ["N", 0.0921, 0.1007, 0.9748], ["N", 0.4574, 0.6123, 0.7935], ["Si", 0.6167, 0.2384, 0.6499], ["N", 0.1108, 0.113, 0.5574], ["N", 0.3698, 0.4648, 0.477], ["Si", 0.3894, 0.3391, 0.5106], ["N", 0.773, 0.7916, 0.6625], ["N", 0.4558, 0.9661, 0.4684], ["N", 0.122, 0.6791, 0.9776], ["Si", 0.8642, 0.6683, 0.645], ["N", 0.2103, 0.3246, 0.9039], ["Si", 0.1065, 0.4144, 0.93], ["Si", 0.9403, 0.4954, 0.7171], ["Si", 0.4228, 0.0724, 0.5066], ["Si", 0.2676, 0.5853, 0.4877], ["Si", 0.0113, 0.0231, 0.8495], ["Si", 0.8289, 0.15, 0.6014], ["Si", 0.4036, 0.8474, 0.4995], ["Si", 0.9742, 0.1082, 0.5257], ["N", 0.6324, 0.1048, 0.6801], ["O", 0.5542, 0.1343, 0.9723], ["N", 0.0597, 0.1703, 0.8451], ["N", 0.1611, 0.6047, 0.448], ["N", 0.5194, 0.8422, 0.7936], ["N", 0.0838, 0.4017, 0.5842], ["Si", 0.8866, 0.364, 0.4956], ["N", 0.8865, 0.1622, 0.7018], ["Si", 0.7448, 0.1016, 0.7196]]}, "structure_after_r2scan": {"lattice_angstrom": [[10.99, 0.0, 0.0], [0.0, 10.99, 0.0], [0.0, 0.0, 32.0]], "sites_fractional": [["Si", 0.0108, 0.0069, 0.4347], ["Si", 0.2568, 0.1864, 0.4364], ["Si", 0.0448, 0.5069, 0.4312], ["Si", 0.2435, 0.7252, 0.4275], ["Si", 0.5318, 0.0084, 0.4235], ["Si", 0.7203, 0.2307, 0.4293], ["Si", 0.4912, 0.5051, 0.4414], ["Si", 0.7987, 0.7581, 0.421], ["Ge", 0.1489, 0.3537, 0.3936], ["Si", 0.3853, 0.111, 0.3838], ["Ge", 0.1254, 0.8729, 0.3906], ["Si", 0.3898, 0.627, 0.3875], ["Ge", 0.6066, 0.3735, 0.3905], ["Si", 0.885, 0.1344, 0.3913], ["Ge", 0.6369, 0.8583, 0.3851], ["Si", 0.9028, 0.6092, 0.3852], ["Si", 0.0059, 0.2532, 0.3456], ["Ge", 0.2492, 0.9947, 0.3429], ["Si", 0.0032, 0.7507, 0.343], ["Ge", 0.2572, 0.4956, 0.3457], ["Si", 0.495, 0.2494, 0.3426], ["Ge", 0.7584, 0.0065, 0.3448], ["Si", 0.502, 0.7499, 0.342], ["Ge", 0.749, 0.4987, 0.3459], ["Si", 0.1236, 0.1264, 0.3005], ["Si", 0.3764, 0.3736, 0.3005], ["Si", 0.1236, 0.6264, 0.3005], ["Si", 0.3764, 0.8736, 0.3005], ["Si", 0.6236, 0.1264, 0.3005], ["Si", 0.8764, 0.3736, 0.3005], ["Si", 0.6236, 0.6264, 0.3005], ["Si", 0.8764, 0.8736, 0.3005], ["Si", 0.9986, 0.0014, 0.2585], ["Si", 0.2514, 0.2486, 0.2585], ["Si", 0.9986, 0.5014, 0.2585], ["Si", 0.2514, 0.7486, 0.2585], ["Si", 0.4986, 0.0014, 0.2585], ["Si", 0.7514, 0.2486, 0.2585], ["Si", 0.4986, 0.5014, 0.2585], ["Si", 0.7514, 0.7486, 0.2585], ["Ge", 0.1236, 0.3736, 0.2156], ["Si", 0.3764, 0.1264, 0.2156], ["Ge", 0.1236, 0.8736, 0.2156], ["Si", 0.3764, 0.6264, 0.2156], ["Ge", 0.6236, 0.3736, 0.2156], ["Si", 0.8764, 0.1264, 0.2156], ["Ge", 0.6236, 0.8736, 0.2156], ["Si", 0.8764, 0.6264, 0.2156], ["Si", 0.9986, 0.2486, 0.1717], ["Ge", 0.2514, 0.0014, 0.1717], ["Si", 0.9986, 0.7486, 0.1717], ["Ge", 0.2514, 0.5014, 0.1717], ["Si", 0.4986, 0.2486, 0.1717], ["Ge", 0.7514, 0.0014, 0.1717], ["Si", 0.4986, 0.7486, 0.1717], ["Ge", 0.7514, 0.5014, 0.1717], ["Si", 0.1236, 0.1264, 0.1288], ["Si", 0.3764, 0.3736, 0.1288], ["Si", 0.1236, 0.6264, 0.1288], ["Si", 0.3764, 0.8736, 0.1288], ["Si", 0.6236, 0.1264, 0.1288], ["Si", 0.8764, 0.3736, 0.1288], ["Si", 0.6236, 0.6264, 0.1288], ["Si", 0.8764, 0.8736, 0.1288], ["Si", 0.9925, 0.0109, 0.0883], ["Si", 0.2502, 0.251, 0.0878], ["Si", 0.9876, 0.5027, 0.0845], ["Si", 0.2523, 0.751, 0.0892], ["Si", 0.4974, 0.0025, 0.085], ["Si", 0.745, 0.2547, 0.0836], ["Si", 0.4941, 0.5032, 0.085], ["Si", 0.7443, 0.7494, 0.0847], ["Ge", 0.122, 0.3731, 0.0451], ["Si", 0.3614, 0.1187, 0.0434], ["Ge", 0.1171, 0.8734, 0.0523], ["Si", 0.3811, 0.646, 0.0428], ["Ge", 0.6076, 0.374, 0.0384], ["Si", 0.8799, 0.1376, 0.041], ["Ge", 0.6304, 0.89, 0.0377], ["Si", 0.8616, 0.6334, 0.0385], ["Si", 0.028, 0.2278, 0.9983], ["Ge", 0.2157, 0.997, 0.9994], ["Si", 0.0063, 0.7603, 0.0037], ["Ge", 0.2096, 0.5546, 0.0081], ["Si", 0.4801, 0.2332, 0.9996], ["Ge", 0.8107, 0.9699, 0.9983], ["Si", 0.466, 0.7392, 0.9816], ["Ge", 0.6891, 0.543, 0.9946], ["N", 0.5476, 0.0961, 0.5424], ["N", 0.3274, 0.9586, 0.5315], ["O", 0.7324, 0.997, 0.9502], ["N", 0.9714, 0.4579, 0.4713], ["O", 0.819, 0.4323, 0.7424], ["Si", 0.4691, 0.7344, 0.8313], ["Si", 0.8343, 0.8987, 0.4782], ["N", 0.0018, 0.341, 0.962], ["Si", 0.0361, 0.7384, 0.5755], ["N", 0.682, 0.1981, 0.6028], ["O", 0.7151, 0.966, 0.4982], ["O", 0.1114, 0.858, 0.5621], ["O", 0.8127, 0.6354, 0.8877], ["Si", 0.5138, 0.3803, 0.8679], ["Si", 0.9622, 0.4109, 0.6196], ["Si", 0.6213, 0.8571, 0.7518], ["O", 0.6238, 0.1188, 0.4385], ["Si", 0.5972, 0.7816, 0.5683], ["N", 0.6951, 0.9014, 0.5827], ["Si", 0.0267, 0.1449, 0.7246], ["N", 0.8555, 0.2907, 0.8185], ["N", 0.5322, 0.7769, 0.52], ["Si", 0.3313, 0.3824, 0.9299], ["N", 0.4878, 0.2826, 0.6179], ["Si", 0.5855, 0.9997, 0.952], ["N", 0.1219, 0.7135, 0.8896], ["Si", 0.802, 0.889, 0.6223], ["N", 0.5313, 0.8814, 0.9842], ["N", 0.7047, 0.3252, 0.6818], ["O", 0.3912, 0.3107, 0.9681], ["O", 0.4891, 0.0957, 0.8244], ["Si", 0.6141, 0.5996, 0.7701], ["Si", 0.5632, 0.2336, 0.57], ["N", 0.3015, 0.312, 0.5548], ["N", 0.359, 0.2014, 0.4827], ["O", 0.4737, 0.8031, 0.5994], ["N", 0.1229, 0.3742, 0.823], ["N", 0.273, 0.9866, 0.6153], ["Si", 0.8973, 0.933, 0.7688], ["Si", 0.8614, 0.2861, 0.6726], ["N", 0.7055, 0.1983, 0.7598], ["Si", 0.8865, 0.4082, 0.9341], ["O", 0.6986, 0.6125, 0.811], ["O", 0.2292, 0.4769, 0.9539], ["O", 0.932, 0.7849, 0.612], ["O", 0.9466, 0.6671, 0.5436], ["Si", 0.4166, 0.9253, 0.6199], ["N", 0.9423, 0.8799, 0.9749], ["Si", 0.1756, 0.2602, 0.8565], ["Si", 0.0057, 0.272, 0.8099], ["Si", 0.7631, 0.3102, 0.8616], ["N", 0.4295, 0.4708, 0.9018], ["O", 0.855, 0.0235, 0.6301], ["Si", 0.5009, 0.0123, 0.6805], ["Si", 0.6497, 0.6797, 0.5014], ["O", 0.8367, 0.3005, 0.9044], ["N", 0.3188, 0.7331, 0.4773], ["N", 0.6943, 0.171, 0.8525], ["O", 0.1025, 0.9075, 0.8357], ["Si", 0.4758, 0.6168, 0.9172], ["N", 0.5122, 0.9089, 0.7186], ["N", 0.376, 0.1002, 0.6857], ["N", 0.9247, 0.7813, 0.7562], ["O", 0.9719, 0.2487, 0.5118], ["N", 0.7968, 0.4466, 0.5333], ["N", 0.9674, 0.4009, 0.6753], ["Si", 0.395, 0.8708, 0.7533], ["N", 0.4466, 0.3469, 0.8198], ["Si", 0.2025, 0.7485, 0.9367], ["N", 0.9634, 0.9916, 0.4892], ["O", 0.0039, 0.0145, 0.7477], ["N", 0.2325, 0.2362, 0.6236], ["Si", 0.2032, 0.9784, 0.5642], ["Si", 0.1617, 0.2541, 0.5749], ["O", 0.2893, 0.1775, 0.8439], ["Si", 0.4367, 0.4486, 0.7804], ["N", 0.2887, 0.4761, 0.7608], ["N", 0.5403, 0.3443, 0.5314], ["Si", 0.0431, 0.972, 0.9455], ["O", 0.1225, 0.643, 0.6011], ["N", 0.8757, 0.0179, 0.815], ["N", 0.1864, 0.9038, 0.9473], ["N", 0.8897, 0.6228, 0.6939], ["N", 0.1772, 0.6975, 0.7954], ["N", 0.0564, 0.2695, 0.7576], ["N", 0.5642, 0.6241, 0.9633], ["N", 0.7684, 0.748, 0.4756], ["Si", 0.8272, 0.579, 0.5588], ["N", 0.6927, 0.6606, 0.5559], ["Si", 0.3928, 0.1995, 0.8098], ["Si", 0.1877, 0.519, 0.5822], ["Si", 0.298, 0.6351, 0.7687], ["O", 0.1422, 0.0972, 0.448], ["O", 0.5024, 0.2465, 0.8909], ["Si", 0.9728, 0.6267, 0.8773], ["N", 0.8718, 0.545, 0.6106], ["N", 0.8781, 0.8919, 0.4281], ["N", 0.7523, 0.9523, 0.7428], ["N", 0.902, 0.266, 0.6206], ["N", 0.8347, 0.0929, 0.5522], ["N", 0.1603, 0.1215, 0.6985], ["Si", 0.1797, 0.7771, 0.8426], ["Si", 0.557, 0.121, 0.8691], ["N", 0.6081, 0.5422, 0.4786], ["N", 0.7483, 0.3074, 0.4755], ["N", 0.3616, 0.7096, 0.9396], ["N", 0.9613, 0.64, 0.8274], ["Si", 0.8159, 0.7427, 0.7171], ["N", 0.0459, 0.5289, 0.7523], ["Si", 0.7792, 0.153, 0.808], ["N", 0.6616, 0.433, 0.8648], ["N", 0.9939, 0.4987, 0.9081], ["Si", 0.6956, 0.35, 0.737], ["O", 0.7708, 0.4676, 0.9547], ["O", 0.983, 0.9953, 0.8998], ["Si", 0.2499, 0.1119, 0.654], ["O", 0.3439, 0.7358, 0.7354], ["O", 0.5415, 0.0108, 0.9027], ["Si", 0.6935, 0.5925, 0.8615], ["N", 0.6737, 0.7128, 0.7391], ["O", 0.3342, 0.7787, 0.8477], ["Si", 0.6939, 0.0208, 0.5438], ["Si", 0.2894, 0.0941, 0.7318], ["Si", 0.3455, 0.3357, 0.6073], ["O", 0.344, 0.2089, 0.7618], ["N", 0.5536, 0.6714, 0.8727], ["Si", 0.1407, 0.4117, 0.7707], ["Si", 0.6641, 0.4115, 0.5048], ["Si", 0.0235, 0.664, 0.7825], ["N", 0.2909, 0.9723, 0.761], ["N", 0.5791, 0.4506, 0.7533], ["O", 0.2247, 0.5628, 0.5357], ["O", 0.3043, 0.4805, 0.6126], ["N", 0.0911, 0.0985, 0.9758], ["N", 0.4539, 0.6069, 0.7936], ["Si", 0.6137, 0.2358, 0.6492], ["N", 0.1082, 0.11, 0.5575], ["N", 0.37, 0.4633, 0.4777], ["Si", 0.3889, 0.3363, 0.5099], ["N", 0.7756, 0.7899, 0.6627], ["N", 0.4551, 0.9645, 0.4682], ["N", 0.1226, 0.6771, 0.9788], ["Si", 0.8652, 0.6662, 0.6446], ["N", 0.2074, 0.3213, 0.9042], ["Si", 0.105, 0.413, 0.9302], ["Si", 0.9363, 0.492, 0.717], ["Si", 0.4214, 0.0708, 0.5058], ["Si", 0.2672, 0.583, 0.4874], ["Si", 0.0072, 0.0177, 0.8498], ["Si", 0.827, 0.1472, 0.6006], ["Si", 0.404, 0.8452, 0.4986], ["Si", 0.9716, 0.1062, 0.525], ["N", 0.627, 0.1016, 0.6798], ["O", 0.5541, 0.1318, 0.973], ["N", 0.0558, 0.1647, 0.8456], ["N", 0.1609, 0.6031, 0.4483], ["N", 0.5147, 0.8366, 0.7924], ["N", 0.0826, 0.3989, 0.5847], ["Si", 0.8865, 0.3638, 0.4957], ["N", 0.8823, 0.1595, 0.7019], ["Si", 0.7398, 0.0989, 0.719]]}, "definitions": "The barrier for holes is the channel's valence edge less the insulator's, and that for electrons is the insulator's conduction edge less the channel's. By our own rule, the glass's valence edge passes over one filled level for every 20 anions, which in oxides usually puts it 0.2 to 0.7 eV under the highest, and with nitrogen can put it further. Its conduction edge passes over up to as many empty levels that are spread over fewer than ten atoms.", "notes_on_the_results": {"why_null": "Most of this design's stacks have no gap, so charge can cross their interfaces and pin the line-up. The mean barriers are left null, as are those of each stack with no gap."}, "run_times": ["r²SCAN and HSE06 on the channel's crystal in our DFT code (8 atoms): 120 s on 16 vCPUs (Intel Xeon).", "melt, quench and vibrations of the glass with PET-MAD, 6 runs (129 atoms): 2,822 to 3,154 s each on 4 vCPUs (AMD EPYC).", "r²SCAN relaxation of the glass in our DFT code, 5 runs (129 atoms): 83 to 142 s each on 16 vCPUs (AMD EPYC, Intel Xeon).", "levels of the glass in our DFT code, once with HSE06 and twice with dielectric-dependent PBE0, 5 runs (129 atoms): 141 to 441 s each on 16 vCPUs (AMD EPYC, Intel Xeon).", "r²SCAN relaxation of the glass in our DFT code, with no result: 363 s on 16 vCPUs (Intel Xeon).", "melt and quench of the insulator on the channel with PET-MAD, 10 runs (249 atoms): 1,221 to 1,538 s each on 16 vCPUs (AMD EPYC).", "r²SCAN relaxation of the stack in our DFT code, 10 runs (249 atoms): 135 to 434 s each on 16 vCPUs (AMD EPYC, Intel Xeon)."]}